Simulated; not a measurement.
{"formula": "SrCuSn2", "space_group": "Cmcm", "property": "plasma frequency and Fermi velocity", "method": {"name": "r²SCAN", "program": "The DFT code and BoltzTraP2 26.3.1", "known_error": "In our tests on 28 metals, its plasma frequencies missed the measured ones by 13% in the median and were mostly too high, most of all in the magnets Fe and FeSn, at 1.7 and 2.6 times the measured."}, "caution": "Some of these results are doubtful; see the notes after them.", "structure": {"cell": {"a": 4.619, "b": 19.368, "c": 4.556}, "sites": [["Sr", "4c", 0, 0.1082, 0.25], ["Cu", "4c", 0, 0.3241, 0.25], ["Sn", "4c", 0, 0.4567, 0.25], ["Sn", "4c", 0, 0.75, 0.25]], "relaxed_in": "r²SCAN", "starting_structure": "a measured one from the Crystallography Open Database"}, "values": {"plasma_frequency_eV": null, "rms_fermi_velocity_1e5_m_per_s": null, "resistivity_times_mean_free_path_1e-16_ohm_m2": null}, "ground_state": {"method": "r²SCAN", "program": "dft", "energy_above_hull_meV_per_atom": 0, "magnetic_order": "none"}, "notes_on_the_results": {"notes": ["BoltzTraP2 interpolated the bands from 1193 irreducible k-points. The sums over the Fermi surface are at 300 K, without spin–orbit coupling. The plasma frequency is Drude's, unscreened. All electrons are taken to have one mean free path λ, which isn't calculated. Correlations that make electrons heavier are left out. The figures below failed a check, so they are only a guide, and aren't given as values.", "The plasma frequency is 5.45 eV along c, 5.41 along a and 2.35 along b, with a root mean square of 4.64. The root-mean-square velocity is 7.89 × 10⁵ m/s.", "The resistivity times λ is 14.7 × 10⁻¹⁶ Ω m² along a, 15.1 along c and 54.5 along b, with a harmonic mean of 19.6.", "These figures aren't settled: between the two densest k-meshes that were used, the lowest, the middle and the highest plasma frequency differ by 0.08, 0.44 and 0.41 eV, and their root mean square by 7%.", "A check of the slopes at some points suggests that the interpolation makes the plasma frequency about 5% too low."]}, "run_times": {"this_property": ["r²SCAN single point with band energies (8 atoms, 280 k-points, bands at 70 k-points): 29 s on 4 vCPUs (AMD EPYC).", "r²SCAN single point with band energies, 6 runs (8 atoms, 280 k-points): from 8 s (bands at 194 k-points) to 38 s (bands at 1,193 k-points) on 16 vCPUs, summing to 2.2 min.", "BoltzTraP2, band interpolation and Boltzmann transport, 4 runs (8 atoms, 5 bands): from 4 s (70 irreducible k-points) to 12 s (1,193 irreducible k-points) on 4 vCPUs (AMD EPYC), summing to 29 s.", "Together these used 39 vCPU-minutes."]}}